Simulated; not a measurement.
{"guest": "C", "face": "Mo(100)", "about": "C on the face and between the atoms under it. That bears on whether it gathers at the face of a growing film of Mo, or is buried in it.", "coverage": "1 C atom in the cell, or 1.3 on each nm²", "method": "Plane-wave PAW DFT in VASP 6.6.1, with its usual datasets at 450 eV. rev-vdW-DF2 made the structures, from the proposals of the learned potential PET-MAD. RPBE, BEEF-vdW and r²SCAN+rVV10 are single points on those, with all lengths scaled to each one's own lattice. The face is an ideal one, in a small cell with no other defect, and energies are electronic unless they say otherwise. The slab is Mo56, 9.3 Å thick with its lowest 16 atoms held, in a cell of 0.79 nm² by 22.9 Å. Its k-mesh is 3×3 for structures and 4×4 shifted for energies, which are extrapolated from a Gaussian smearing of 0.2 eV, and have a dipole correction. The slab's runs have no spin, and each state was tested for a magnet from one start in rev-vdW-DF2. Against rev-vdW-DF2's, lengths are +0.9% in RPBE, +0.6% in BEEF-vdW, +0.0% in r²SCAN+rVV10. A depth is measured from the surface that a ball of radius 4 Å traces as it rolls over the film's nuclei. An atom is on the face where that is negative, shallow down to 2.15 Å, and deep from there to 4.3 Å.", "search": "PET-MAD relaxed 137 starts of the atom, on the face and under it, and found 12 minima that leave the other atoms on their sites. DFT relaxed the lowest few of each zone, and also started in up to three shallow holes where PET-MAD has no minimum. A zone's state is the lowest that ended there. Any structure in which whole planes of the film had slid was set aside, even if lower, since these values are for the unfaulted film. PET-MAD then tried 87 bands between near minima, and 48 pushes of the atom. A top is the highest saddle that DFT converged on the lowest route that was found between two states, and was followed down on both sides. A route may begin at any site on the face whose depth is less than −0.8 Å, since moves along the face are taken to be easier. A lower state or route may exist, and a hop this near the face needn't have the bulk's barrier. Last, as a test, each buried state with a film atom over 0.6 Å off its clean site was shaken at random, by about 0.08 Å an atom, and relaxed again. One such shake can miss an unstable state.", "known_errors": ["Our check against measurements, mostly quoted ones, had only lone atoms in pure metals, with no halogen and only two on a lattice site. It added the interstitials' zero-point energies. For the deepest H's energy against the enthalpy of solution in the bulk, in 14 cases (H), rev-vdW-DF2 was off by a mean 0.11 eV (24% of their mean size), and by 21% in the changes between them, which met our mark. The first figure is 42% in RPBE, 52% in BEEF-vdW and 23% in r²SCAN+rVV10. For the face's state against the deepest, beside the enthalpy of segregation, in 15 cases (C, S, Si and H), rev-vdW-DF2 was off by a mean 0.29 eV (23% of their mean size), and by 56% in the changes between them, which missed our mark. The first figure is 25% in RPBE, 25% in BEEF-vdW and 30% in r²SCAN+rVV10. Those on a lattice site were off by 0.70 eV (50%) and 0.75 eV (79%), against measurements that we had marked beforehand as weak.", "For the barriers against measured ones, most of which are of diffusion in the bulk and were set beside the inner hop's, in 15 cases (C, H, N and O), rev-vdW-DF2 was off by a mean 0.24 eV (18% of their mean size), and by 34% in the changes between them, which missed our mark. The first figure is 17% in RPBE, 19% in BEEF-vdW and 19% in r²SCAN+rVV10.", "In random samples, the differences between a case's states and tops moved by a mean 0.01 eV (1% of their mean size) and at most 0.10 eV, in 174 cases, with two more k-points each way in rev-vdW-DF2. Lone atoms' formation energies then moved by a mean 0.01 eV (1% of their mean size) and at most 0.14 eV, in 171 cases. The Bader charges' grid wasn't tested.", "Our DFT code, a second code with its own datasets, differed on the energies between states and tops by a mean 0.02 eV (1% of their mean size) and at most 0.14 eV, in 122 cases, and in r²SCAN+rVV10 by a mean 0.02 eV (1% of their mean size) and at most 0.15 eV, in 122 cases. It didn't repeat the formation energies.", "On lattice sites, a larger slab moved those differences in rev-vdW-DF2 by a mean 0.11 eV (13% of their mean size) and at most 0.53 eV, in 18 cases, and the formation energies by a mean 0.09 eV (5% of their mean size) and at most 0.59 eV, in 20 cases.", "Between the atoms, a larger slab moved those differences in rev-vdW-DF2 by a mean 0.08 eV (4% of their mean size) and at most 0.37 eV, in 9 cases, and the formation energies by a mean 0.05 eV (4% of their mean size) and at most 0.20 eV, in 9 cases.", "With three times the starts, on the same potential, 1 of 119 states and 1 of 15 tops were new or over 0.05 eV lower."], "states": {"on the face": {"formation_energy_eV": {"from": "CH4 less 2 H2, in the gas", "rev-vdW-DF2": -0.26, "RPBE": 0.12, "BEEF-vdW": -0.1, "r²SCAN+rVV10": -0.09, "range": "0.38 eV, 267% of their mean size", "signs": "differ"}, "in_rev-vdW-DF2": {"depth_Å": -1.12, "height_over_the_clean_face's_outermost_atoms_Å": 0.6, "nearest_neighbours_Å": {"Mo": [2.15, 2.15, 2.15, 2.15, 2.2]}, "bader_charge_e": -1.26, "largest_move_of_a_film_atom_Å": 0.37, "strain_energy_of_the_film_without_its_guests_on_the_structures_mesh_eV": 0.42, "wavenumbers_cm-1": "476 477 546", "it_and_its_neighbours_Å": "C 0.00 0.00 0.60; Mo 0.00 -2.08 0.03; Mo 0.00 2.08 0.03; Mo -2.08 0.00 0.03; Mo 2.08 0.00 0.03; Mo 0.00 0.00 -1.60"}}, "shallow": {"formation_energy_eV": {"from": "CH4 less 2 H2, in the gas", "rev-vdW-DF2": 1.41, "RPBE": 1.87, "BEEF-vdW": 1.64, "r²SCAN+rVV10": 1.76, "range": "0.46 eV, 28% of their mean size", "signs": "agree"}, "energy_over_that_on_the_face_eV": {"rev-vdW-DF2": 1.67, "RPBE": 1.75, "BEEF-vdW": 1.75, "r²SCAN+rVV10": 1.86, "range": "0.19 eV, 11% of their mean size", "signs": "agree"}, "in_rev-vdW-DF2": {"depth_Å": 2.03, "height_over_the_clean_face's_outermost_atoms_Å": -2.77, "nearest_neighbours_Å": {"Mo": [2.01, 2.03, 2.17, 2.17, 2.17, 2.17]}, "bader_charge_e": -1.39, "largest_move_of_a_film_atom_Å": 0.68, "strain_energy_of_the_film_without_its_guests_on_the_structures_mesh_eV": 1.44, "wavenumbers_cm-1": "528 529 802", "it_and_its_neighbours_Å": "C 0.00 0.00 -2.77; Mo 0.00 0.00 -0.76; Mo 0.00 0.00 -4.80; Mo 0.00 2.16 -2.97; Mo -2.16 0.00 -2.97; Mo 2.16 0.00 -2.97; Mo 0.00 -2.16 -2.97"}}, "deep": {"formation_energy_eV": {"from": "CH4 less 2 H2, in the gas", "rev-vdW-DF2": 2.06, "RPBE": 2.42, "BEEF-vdW": 2.21, "r²SCAN+rVV10": 2.31, "range": "0.36 eV, 16% of their mean size", "signs": "agree"}, "energy_over_that_on_the_face_eV": {"rev-vdW-DF2": 2.32, "RPBE": 2.3, "BEEF-vdW": 2.31, "r²SCAN+rVV10": 2.4, "range": "0.10 eV, 4% of their mean size", "signs": "agree"}, "in_rev-vdW-DF2": {"depth_Å": 4.15, "height_over_the_clean_face's_outermost_atoms_Å": -4.49, "nearest_neighbours_Å": {"Mo": [1.96, 1.96, 2.18, 2.18, 2.18, 2.18]}, "bader_charge_e": -1.41, "largest_move_of_a_film_atom_Å": 0.5, "strain_energy_of_the_film_without_its_guests_on_the_structures_mesh_eV": 1.54, "wavenumbers_cm-1": "518 518 884", "it_and_its_neighbours_Å": "C 0.00 0.00 -4.49; Mo -0.01 0.00 -2.53; Mo -0.01 0.00 -6.45; Mo -2.18 0.00 -4.54; Mo 2.18 0.00 -4.54; Mo 0.00 2.18 -4.53; Mo 0.00 -2.18 -4.53"}}}, "barriers": {"rates": "By transition-state theory for one atom, at kT/h over the highest in free energy of the top and the two states, with no tunnelling or count of equivalent paths. Only that atom vibrates, harmonically and as in rev-vdW-DF2, with modes under 50 cm⁻¹ raised to that. At a top it has the two modes across its own motion.", "°C": [200, 300, 400], "from the face to the shallow state": {"route": "PET-MAD's route has 3 saddles, of which DFT tried the highest 1.", "inward": {"barrier_eV": {"rev-vdW-DF2": 3.82, "RPBE": 3.88, "BEEF-vdW": 3.87, "r²SCAN+rVV10": 4.11, "range": "0.29 eV, 7% of their mean size"}, "rev-vdW-DF2_zero_point_change_to_the_top_eV": -0.02, "rev-vdW-DF2_prefactor_at_300_°C_per_s": "7.8e+12", "log10_rate_constant_per_s": {"rev-vdW-DF2": [-27.6, -20.5, -15.5], "RPBE": [-28.3, -21.0, -16.0], "BEEF-vdW": [-28.1, -20.9, -15.9], "r²SCAN+rVV10": [-30.7, -23.1, -17.7], "range": [3.1, 2.6, 2.2]}}, "outward": {"barrier_eV": {"rev-vdW-DF2": 2.14, "RPBE": 2.13, "BEEF-vdW": 2.12, "r²SCAN+rVV10": 2.26, "range": "0.14 eV, 6% of their mean size"}, "rev-vdW-DF2_zero_point_change_to_the_top_eV": -0.04, "rev-vdW-DF2_prefactor_at_300_°C_per_s": "1.0e+13", "log10_rate_constant_per_s": {"rev-vdW-DF2": [-9.4, -5.5, -2.7], "RPBE": [-9.3, -5.3, -2.6], "BEEF-vdW": [-9.2, -5.3, -2.5], "r²SCAN+rVV10": [-10.6, -6.5, -3.5], "range": [1.4, 1.2, 1.0]}}, "top_in_rev-vdW-DF2": {"depth_Å": 1.43, "height_over_the_clean_face's_outermost_atoms_Å": -2.08, "nearest_neighbours_Å": {"Mo": [1.98, 1.99, 2.15, 2.22]}, "bader_charge_e": -1.16, "largest_move_of_a_film_atom_Å": 1.05, "strain_energy_of_the_film_without_its_guests_on_the_structures_mesh_eV": 2.37, "wavenumbers_cm-1": "407 792", "it_and_its_neighbours_Å": "C 0.00 0.00 -2.08; Mo -0.29 -1.64 -3.15; Mo -0.32 1.44 -0.75; Mo 1.85 0.68 -2.92; Mo -0.29 -1.16 -0.22"}, "minima_on_its_two_sides_in_rev-vdW-DF2": {"outer": {"is": "shallow", "depth_Å": 0.88, "eV_against_the_top_on_the_structures_mesh": -1.55}, "inner": {"is": "shallow", "depth_Å": 2.03, "eV_against_the_top_on_the_structures_mesh": -2.11}}}, "from the shallow state to the deep state": {"route": "PET-MAD's route has 5 saddles, of which DFT tried the highest 3.", "inward": {"barrier_eV": {"rev-vdW-DF2": 2.09, "RPBE": 1.98, "BEEF-vdW": 1.98, "r²SCAN+rVV10": 2.09, "range": "0.11 eV, 5% of their mean size"}, "rev-vdW-DF2_zero_point_change_to_the_top_eV": -0.04, "rev-vdW-DF2_prefactor_at_300_°C_per_s": "8.7e+12", "log10_rate_constant_per_s": {"rev-vdW-DF2": [-9.0, -5.1, -2.4], "RPBE": [-7.8, -4.1, -1.6], "BEEF-vdW": [-7.8, -4.2, -1.6], "r²SCAN+rVV10": [-9.0, -5.2, -2.4], "range": [1.2, 1.1, 0.8]}}, "outward": {"barrier_eV": {"rev-vdW-DF2": 1.44, "RPBE": 1.42, "BEEF-vdW": 1.42, "r²SCAN+rVV10": 1.55, "range": "0.13 eV, 9% of their mean size"}, "rev-vdW-DF2_zero_point_change_to_the_top_eV": -0.04, "rev-vdW-DF2_prefactor_at_300_°C_per_s": "8.8e+12", "log10_rate_constant_per_s": {"rev-vdW-DF2": [-2.1, 0.6, 2.5], "RPBE": [-1.8, 0.8, 2.6], "BEEF-vdW": [-1.8, 0.8, 2.7], "r²SCAN+rVV10": [-3.2, -0.4, 1.7], "range": [1.4, 1.2, 1.0]}}, "top_in_rev-vdW-DF2": {"depth_Å": 3.34, "height_over_the_clean_face's_outermost_atoms_Å": -3.82, "nearest_neighbours_Å": {"Mo": [1.99, 1.99, 1.99, 1.99]}, "bader_charge_e": -1.24, "largest_move_of_a_film_atom_Å": 0.37, "strain_energy_of_the_film_without_its_guests_on_the_structures_mesh_eV": 1.63, "wavenumbers_cm-1": "626 666", "it_and_its_neighbours_Å": "C 0.00 0.00 -3.82; Mo 1.27 -1.29 -2.99; Mo -1.27 1.29 -2.99; Mo -1.30 -1.29 -4.61; Mo 1.29 1.29 -4.61"}, "minima_on_its_two_sides_in_rev-vdW-DF2": {"outer": {"is": "deep", "depth_Å": 2.62, "eV_against_the_top_on_the_structures_mesh": -1.18}, "inner": {"is": "deep", "depth_Å": 4.08, "eV_against_the_top_on_the_structures_mesh": -1.16}}}}, "run_times": ["rev-vdW-DF2 single points on a crystal at several volumes in VASP (1 atoms): 353 s on 16 vCPUs (AMD EPYC).", "RPBE single points on a crystal at several volumes in VASP (1 atoms): 25 s on 16 vCPUs (AMD EPYC).", "BEEF-vdW single points on a crystal at several volumes in VASP (1 atoms): 420 s on 16 vCPUs (AMD EPYC).", "r²SCAN+rVV10 single points on a crystal at several volumes in VASP (1 atoms): 94 s on 16 vCPUs (AMD EPYC).", "a search with the learned potential PET-MAD, 6 runs (56 to 57 atoms): 40 to 1,403 s each on 16 vCPUs (AMD EPYC, Intel Xeon).", "rev-vdW-DF2 relaxation of a slab in VASP, with the learned potential PET-MAD choosing the steps, 13 runs (56 to 57 atoms): 798 to 5,472 s each on 16 vCPUs (AMD EPYC).", "rev-vdW-DF2 single point on a slab in VASP, with Bader's charges by critic2, 6 runs (56 to 57 atoms): 913 to 1,481 s each on 16 vCPUs (AMD EPYC, Intel Xeon).", "RPBE, BEEF-vdW and r²SCAN+rVV10 single points on a slab in VASP, 6 runs (56 to 57 atoms): 3,058 to 5,069 s each on 16 vCPUs (AMD EPYC, Intel Xeon).", "rev-vdW-DF2 test for spin in VASP (56 atoms): 5,127 s on 16 vCPUs (AMD EPYC).", "rev-vdW-DF2 test for spin, force constants of a guest, and single point without it in VASP, 5 runs (57 atoms): 5,409 to 21,253 s each on 16 vCPUs (AMD EPYC, Intel Xeon).", "rev-vdW-DF2 search for a saddle in VASP, with the learned potential PET-MAD choosing the steps, 4 runs (57 atoms): 2,311 to 5,350 s each on 16 vCPUs (AMD EPYC, Intel Xeon).", "rev-vdW-DF2 relaxations from a saddle's two sides in VASP, with the learned potential PET-MAD choosing the steps, 2 runs (57 atoms): 4,828 to 16,738 s each on 16 vCPUs (AMD EPYC, Intel Xeon).", "rev-vdW-DF2 relaxation of a molecule, and its single points in four functionals, in VASP, 2 runs (2 to 5 atoms): 132 to 153 s each on 16 vCPUs (AMD EPYC)."]}